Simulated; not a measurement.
{"formula": "HfNb2Al", "space_group": "P2_1/m", "property": "orbital make-up of the electronic states", "method": {"name": "r²SCAN, with Löwdin's projections of the states", "program": "our DFT code", "known_error": "In our tests on 61 crystals, our DFT code and VASP agreed within 0.05 eV on a centre and 1 point on a share nine times in ten, but another choice of orbitals often changes a share by 10 to 60% of itself, and typically moves a centre by 0.1 eV, or by 0.3 for an early metal's d and 0.7 for a metal's p."}, "notes": ["Our DFT code projects the states on free atoms' orbitals, made orthogonal by Löwdin's method, and our own script averages over energy, so counts and shares are approximate.", "A shell's centre is the mean energy of the middle 80% of its filled states, over all its element's atoms, and its marks are the means around their 10% and 90% points. Its count includes its share of the bonds, so a formally empty shell has one too.", "Energies are from the Fermi level, and states are counted down to −17 eV. A shell may have gaps between its marks, so its centre is a mean and needn't be a level. Weight in a distant band can pull a mark far out, and the centre too.", "Densities of states are of both spins, and are converged to about 5%, except beside narrow peaks and in dips. Those at the Fermi level are averaged over about 0.1 eV, so beside a steep edge they take in its tail.", "The rest of the states lies in shells that aren't named, such as most elements' outer s, or in no orbital, as between the atoms. Most metals' empty p shells aren't projected on, so their neighbours' counts and shares take in part of that weight.", "These states are calculated without spin–orbit coupling, which would split Hf 5d."], "structure": {"cell": {"a": 3.413, "b": 4.34, "c": 10.241, "beta": 99.55}, "sites": [["Hf", "2e", 0.1953, 0.25, 0.3923], ["Nb", "2e", 0.5657, 0.25, 0.132], ["Nb", "2e", 0.9462, 0.25, 0.892], ["Al", "2e", 0.3387, 0.25, 0.6761]], "relaxed_in": "r²SCAN", "starting_structure": "a calculated one from the Alexandria database"}, "values": {"filled_shells": {"Hf 5d": {"electrons_per_atom": 3.0, "centre_eV": -1.63, "lower_mark_eV": -4.5, "upper_mark_eV": -0.3}, "Nb 4d": {"electrons_per_atom": 4.3, "centre_eV": -1.83, "lower_mark_eV": -3.6, "upper_mark_eV": -0.5}, "Al 3p": {"electrons_per_atom": 2.3, "centre_eV": -2.32, "lower_mark_eV": -4.9, "upper_mark_eV": -0.7}}, "states_at_the_fermi_level_per_eV_per_atom": 0.79, "mean_states_per_eV_per_atom_in_ranges_from_the_fermi_level": {"−1.5 to 0 eV": 1.12, "−0.3 to 0 eV": 0.81, "0 to 0.3 eV": 0.8, "0 to 1.5 eV": 0.61}, "shares_at_the_fermi_level_percent": {"Nb 4d": 49, "Hf 5d": 30, "Al 3p": 10, "the rest": 11}, "states_at_the_fermi_level_per_eV_per_atom_of_its_element": {"Hf 5d": 0.95, "Nb 4d": 0.77, "Al 3p": 0.31}}, "ground_state": {"method": "r²SCAN", "program": "our DFT code", "energy_above_hull_meV_per_atom": 55, "magnetic_order": "none"}, "notes_on_the_results": {"notes": ["Within 1.5 eV of the Fermi level the density of states, per eV and atom and averaged over about 0.1 eV, is highest (1.57) at −1.35 eV. It stays above half of that from −2.03 to −0.53 eV, which reaches beyond those 1.5 eV. Within 1.5 eV of the Fermi level it is lowest (0.49) at +0.75 eV.", "The remaining notes are on the crystal's structure and ground state.", "The crystal's structure is within 0.1 Å of space group Cmcm."]}, "run_times": {"this_property": ["Our DFT code, r²SCAN single point with density of states (8 atoms, 352 k-points, 2,100-point k-mesh for the density of states): 39 s on 16 vCPUs (AMD EPYC)."]}}